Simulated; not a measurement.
{"formula": "Ag2ZnGeS4", "space_group": "Pmn2_1", "property": "relaxed structure and formation energy", "method": {"name": "r²SCAN", "program": "dft", "known_error": "On compounds other than oxides and halides in our tests, it missed measured formation enthalpies by 0.06 eV per atom and volumes by 1.6% on average. Its competing phases and elements may have used any of our builds. Put on one zero, their energies agreed within 0.13 meV per atom in nine of ten, but about one magnetic run in fifty ended in another state."}, "notes": ["A learned potential took the relaxation's first steps, and DFT finished it. No distortion of lower symmetry was looked for, except any that an order of spins or orbitals brings, so the crystal may be unstable against one.", "The hull is built from a list of measured and predicted phases of these elements, in the same method. Most of those were relaxed by a learned potential and then loosely by DFT, which in a few left the potential's cell as it was.", "In our tests the cohesive energies of 22 transition metals missed by 0.4 eV per atom on average, and a compound carries its elements' errors in proportion.", "A label such as S1 counts that element's sites, in the structure's order.", "The formation energy is relative to fcc Ag, hcp Zn, diamond Ge and orthorhombic S₈.", "r²SCAN puts Cu's and Ag's filled d levels too high, so such a compound's gap is typically 0.6 to 1.1 eV too narrow, and can close."], "values": {"formation_energy_eV_per_atom": -0.472, "energy_above_hull_meV_per_atom": 13, "cohesive_energy_eV_per_atom": 3.34, "band_gap_eV": 1.2, "gap_is_direct": true, "least_direct_gap_eV": 1.2, "density_g_per_cm3": 4.66, "volume_Å3_per_atom": 21.47, "magnetic_order": "none", "dimensions_of_bonding": 3, "is_polar": true, "nearest_neighbours_Å": {"Ge–S": 2.21, "Zn–S": 2.31, "Ag–S": 2.52}, "neighbours": {"Ag": "4 S at 2.52 to 2.57 Å [AgS₄ tetrahedron, angles 93 to 116°]", "Zn": "4 S (1 at 2.31, 1 at 2.36 and 2 at 2.37 Å) [ZnS₄ tetrahedron]", "Ge": "4 S (1 at 2.21, 1 at 2.23 and 2 at 2.25 Å) [GeS₄ tetrahedron]", "S1": "1 Ge at 2.21 Å, 1 Zn at 2.36 Å and 2 Ag at 2.56 Å", "S2": "1 Ge at 2.23 Å, 1 Zn at 2.31 Å and 2 Ag at 2.57 Å", "S3": "1 Ge at 2.25 Å, 1 Zn at 2.37 Å and 2 Ag at 2.52 and 2.55 Å"}, "shortest_distances_of_other_pairs_Å": {"Ag–Ag": 3.61, "Zn–Ge": 3.73, "Ag–Zn": 3.84, "Ag–Ge": 3.89}, "lowest_mixture_of_other_formulas": [{"formula": "Ag2GeS3", "space_group": "Cc", "share_of_atoms": 0.75, "formation_energy_eV_per_atom": -0.301, "structure_is_from": "our own calculations"}, {"formula": "ZnS", "space_group": "F-43m", "share_of_atoms": 0.25, "formation_energy_eV_per_atom": -0.982, "structure_is_from": "the Materials Project"}], "energy_above_that_mixture_meV_per_atom": -1}, "measured": ["Measured on Ag2ZnGeS4 (phase not stated): band gap 2.5 eV (powder).", "Measured on Ag2ZnGeS4 (tetragonal, I-42m): band gap 2.5 eV.", "Measured on Ag2ZnGeS4 (tetragonal): density 4.6799 g/cm³ (calculated from X-ray lattice parameters).", "Measured on Ag2ZnGeS4 (tetragonal): density 4.6799 g/cm³ (calculated from X-ray cell).", "Measured on Ag2ZnGeS4 (phase not stated): formation enthalpy -449.2 kJ/mol (298 K).", "Measured on Ag2ZnGeS4 (phase not stated): formation enthalpy -448.9 kJ/mol (298.15 K, from equilibrium with GeS, Ge and ZnS, extrapolated from about 500 K, EMF of galvanic cells).", "Measured on Ag2ZnGeS4 (phase not stated): formation enthalpy -449.2 kJ/mol (298.15 K, from equilibrium with GeS, GeS2 and ZnS, extrapolated from about 500 K, EMF of galvanic cells)."], "structure": {"cell": {"a": 7.454, "b": 7.086, "c": 6.503}, "sites": [["Ag", "4b", 0.242, 0.1668, 0], ["Zn", "2a", 0, 0.3572, 0.4791], ["Ge", "2a", 0, 0.6607, 0.9846], ["S", "2a", 0, 0.3774, 0.8408], ["S", "2a", 0, 0.6516, 0.3269], ["S", "4b", 0.2446, 0.823, 0.8866]], "relaxed_in": "r²SCAN", "before_relaxation": {"source": "a calculated one from the Alexandria database", "space_group": "Pmn2_1", "cell": {"a": 7.56, "b": 7.119, "c": 6.561}, "sites": [["Ag", "4b", 0.244, 0.1674, 0], ["Zn", "2a", 0, 0.3568, 0.4797], ["Ge", "2a", 0, 0.6598, 0.9845], ["S", "2a", 0, 0.3738, 0.8424], ["S", "2a", 0, 0.6531, 0.3279], ["S", "4b", 0.2441, 0.8228, 0.8857]]}}, "notes_on_the_results": {"notes": ["Through its 4 S, Ag shares corners with 4 Ag (Ag–S–Ag 90 to 105°), 4 Zn and 4 Ge. Through its 4 S, Zn shares corners with 8 Ag and 4 Ge. Through its 4 S, Ge shares corners with 8 Ag and 4 Zn.", "The crystal lies 13 meV per atom above another structure of this formula, one from the Materials Project in space group I-4. That structure has a formation energy of −0.486 eV per atom and 21.5 Å³ per atom, and is listed with 8 atoms in its primitive cell. On its own mesh of k-points, that structure's gap is 1.4 eV in r²SCAN.", "No moments survive from a start with parallel spins.", "The band gap is direct, at Γ."]}, "run_times": {"relaxation_and_ground_state": ["The learned potential PET-MAD, first guess at the structure, which DFT may not use (16 atoms): 20 s on 4 vCPUs (AMD EPYC).", "r²SCAN single point, 2 runs (16 atoms): 17 s (36 k-points, spin-polarised) and 31 s (120 k-points) on 4 vCPUs (AMD EPYC).", "r²SCAN relaxation (16 atoms, 36 k-points, 6 steps): 35 s on 4 vCPUs (AMD EPYC).", "r²SCAN single point with band energies (16 atoms, 36 k-points, bands at 55 k-points): 13 s on 16 vCPUs (AMD EPYC).", "r²SCAN single point with band energies (16 atoms, 36 k-points, bands at 4 k-points): 17 s on 4 vCPUs (AMD EPYC).", "Together these used 11 vCPU-minutes."]}}